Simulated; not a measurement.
{"formula": "TlAg2NiF8", "space_group": "P2/m", "property": "band gap", "method": {"name": "HSE06, without phonons or spin–orbit coupling, but for the values that name the coupling", "program": "dft", "known_error": "In our tests on 44 magnetic insulators of 3d metals, HSE06 missed the measured gap, mostly an edge of absorption, by 0.7 eV on average, and was usually too wide."}, "notes": ["Whether the gap is direct is judged in the zone of the magnetic cell, which is twice as large as the crystal's primitive cell and folds its bands.", "HSE06 can hold up moments and open a false gap in a compound that is really a metal, as many with one d electron or a mixed valence are.", "That is with the moments along c, and is only an estimate, since a magnet's band edges may be other states in the two methods.", "The remaining notes are on the crystal's structure and ground state.", "r²SCAN+U can choose the wrong magnetic order, or give one to a crystal that really has none."], "caution": "The crystal's structure or ground state is in some doubt; see the notes after the results.", "structure": {"cell": {"a": 5.167, "b": 6.637, "c": 5.178, "beta": 93.76}, "sites": [["Tl", "1a", 0, 0, 0], ["Ag", "2l", 0.5, 0.268, 0.5], ["Ni", "1b", 0, 0.5, 0], ["F", "2m", 0.3359, 0, 0.2839], ["F", "2n", 0.3041, 0.5, 0.2486], ["F", "4o", 0.1496, 0.2645, 0.8057]], "relaxed_in": "r²SCAN+U (U = 2.4 eV on Ni)", "starting_structure": "a calculated one from the Alexandria database"}, "values": {"band_gap_eV": 0.51, "gap_type": "direct", "least_direct_gap_eV": 0.51, "band_gap_with_spin_orbit_eV": 0.51, "sizes_of_the_largest_moments_within_atomic_spheres_μB": {"Ni": 1.74, "Ag": 0.34}}, "ground_state": {"method": "r²SCAN+U", "program": "dft", "energy_above_hull_meV_per_atom": 43, "band_gap_eV": 0.14, "band_gap_with_spin_orbit_eV": 0.14, "magnetic_order": "antiferromagnetic", "kind_of_order_is_decided_in_this_method": false}, "notes_on_the_results": {"notes": ["Spin–orbit coupling doesn't change the gap in r²SCAN+U on this structure, and so is taken not to change HSE06's.", "The coupling changes the ground state's gap by at most a third, and on average narrows its direct gaps by under a third of the least one, so the bands are taken not to be inverted by it.", "The remaining notes are on the crystal's structure and ground state.", "The magnetic order is undecided, since the lowest states are too close to rank with confidence."]}, "run_times": {"this_property": ["HSE06 single point with band energies, 3 runs (24 atoms, 24 k-points, spin-polarised): from 73 s (bands at 6 k-points) to 96 s (bands at 5 k-points) on 16 vCPUs (Intel Xeon), summing to 4.2 min.", "PBEsol+U single point, 2 runs (24 atoms, 8 k-points, spin-polarised): 16 to 17 s each on 4 vCPUs (Intel Xeon).", "PBEsol+U search for the lowest filling of the orbitals (24 atoms, 8 k-points, spin-polarised, light settings): 20 s on 4 vCPUs (Intel Xeon).", "Together these used 72 vCPU-minutes."]}}